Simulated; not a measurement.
{"material": "amorphous SiO₂/largely crystalline HfO₂ with an oxide layer of 75% Ba and 25% Ag", "family": "dipole layers between amorphous silica and largely crystalline hafnia", "design": {"dopant": "Ba", "codopant": "Ag", "share": 25}, "added_cations_1e14_per_cm2": {"Ag": 1.81, "Ba": 5.44}, "method": "Learned potentials made this structure. NEP89 quenched the two films, and PET-MAD relaxed them, and then, with every mass set to 25 u, melted the middle of the stack at 5000 K, held it at 3200 K for 4.5 ps, cooled it to 1400 K in 9 ps and then to 100 K, and relaxed it. r²SCAN at 500 eV (PAW, Γ point, dipole correction) then relaxed it for up to 12 steps, towards 0.12 eV/Å. Atoms tagged 0 stayed where the potentials put them, and those tagged 2 moved as one body. The undoped stacks' and crystalline oxides' values were calculated beforehand in the DFT code, with the same PAW files. A threshold shift is the vacuum step of a blank, which is the same stack with a layer of HfO₂, less this stack's.", "check_against_measurements": "This method missed its check: for six elements, differences between mean shifts were 0.32 V off, where 0.25 was allowed and predicting no change gives 0.44. That supports a large change's direction, and not its size. The other quantities are unchecked. No measured shift was compared for Ag. No measured shift was compared for Ba.", "limits": "There is no silicon channel, gate metal or fixed charge, and the layer was put at the interface by hand. The potentials have no explicit long-range electrostatics. PET-MAD's energies favour large dipoles more than r²SCAN's do, so it probably exaggerates differences between layers. The slab's free faces can set its gap. The melt's height is fixed by an assumed volume for each oxide, which the added thickness mostly repeats.", "note": "This is one small glass. Its step scatters from glass to glass by 0.6 to 1.2 V, depending on the layer, so only the mean of many is a prediction. A state's shares are as the DFT code divides it among the atoms, and another division would give other shares.", "zero_of_the_shifts": "The blank only adds HfO₂ to HfO₂, which should shift nothing, yet its vacuum step lies 0.26 ± 0.05 V from that of the stack with no layer, for an unknown cause. So the zero of these shifts is unsure by about that much, and those from the blank were mostly more negative than the measured ones.", "threshold_shift_of_all_cells_V": {"mean": -1.365, "standard_error": 0.095, "cells": 126, "mean_from_the_stack_with_no_layer": -1.102}, "r2SCAN": {"vacuum_step_hafnia_less_silica_eV": 0.649, "slab_gap_eV": 3.168, "highest_filled_state_shares": {"O": 0.85, "Si": 0.0, "Hf": 0.04, "Ag": 0.1, "Ba": 0.0}, "lowest_empty_state_shares": {"O": 0.63, "Si": 0.1, "Hf": 0.07, "Ag": 0.13, "Ba": 0.08}, "threshold_shift_V": -2.648, "largest_force_left_eV_per_angstrom": 0.102, "dopants": {"Ag": {"effective_coordination_number": 2.23, "oxygen_bond_angstrom": 2.185, "share_of_its_oxygens_on_Si": 0.4, "share_of_its_oxygens_on_Hf": 0.8}, "Ba": {"effective_coordination_number": 5.35, "oxygen_bond_angstrom": 2.717, "share_of_its_oxygens_on_Si": 0.38, "share_of_its_oxygens_on_Hf": 0.79}}, "Si_O_Si_bridges": 44, "oxygens_on_one_Si": 8, "O_O_bonds": 0}, "HSE06_on_that_structure": {"vacuum_step_hafnia_less_silica_eV": 0.658, "slab_gap_eV": 4.141}, "structure_from_the_learned_potentials": {"cell_angstrom": [10.5, 10.5, 29.0], "elements": "O O O O Si O O Si O O O Si O O Si O O Si O O O O O O O O O O Si O Si O Si O O Si O Si O O O O Si O Si O O Si O O Si Si Si O O Si O O O O O Si Si O Si Si O Si Si Si O O O O O O O O O O O Hf Hf O Hf Hf O O O O O O O O O O O O O Hf O Hf O Hf O O O Hf O O O O Hf O O O O O Hf O Hf O Hf Hf Hf Hf Hf Hf Hf Hf O O O Hf Hf O O Hf O O O Hf O Hf O O Ag Ba O Ba O Ba Ba Ag Ba Ba O O O", "tags": "101111010100111100110011010010011000100010010101010101110000000101001001112111112221212111222121222222121211122211112212112111112122122222221112111111111111111", "positions_angstrom": [[1.216, 1.737, 9.791], [8.316, 8.392, 5.196], [1.983, 4.968, 11.086], [1.03, 10.369, 11.74], [1.187, 1.428, 11.388], [10.025, 5.3, 14.661], [6.318, 6.711, 5.018], [4.068, 2.262, 11.366], [1.421, 1.264, 5.271], [6.239, 0.235, 10.238], [6.534, 1.057, 5.696], [5.37, 5.598, 5.709], [3.905, 9.692, 9.808], [4.381, 3.815, 11.507], [8.796, 7.503, 10.613], [6.907, 10.247, 12.808], [9.181, 1.003, 5.338], [1.27, 0.757, 8.568], [7.81, 7.138, 11.802], [7.799, 2.016, 11.413], [0.269, 9.429, 5.472], [5.67, 9.144, 5.504], [9.961, 2.579, 14.687], [3.172, 7.605, 8.429], [2.613, 5.385, 7.312], [4.191, 6.2, 12.185], [7.86, 4.992, 7.874], [8.038, 2.604, 7.054], [3.536, 5.212, 11.109], [3.978, 0.631, 5.472], [2.709, 4.539, 5.928], [8.942, 4.143, 12.534], [2.634, 8.739, 9.409], [3.137, 3.019, 6.225], [5.168, 0.045, 7.77], [8.206, 8.943, 8.096], [1.38, 9.677, 9.01], [0.126, 0.5, 5.855], [1.202, 4.577, 5.336], [2.591, 0.856, 7.642], [2.616, 1.896, 11.986], [9.595, 8.329, 7.518], [6.825, 8.054, 5.779], [4.194, 5.506, 9.587], [2.78, 1.459, 6.14], [4.237, 1.778, 9.808], [8.992, 4.563, 5.534], [9.219, 3.94, 14.168], [10.44, 6.802, 5.544], [5.252, 1.574, 12.269], [10.389, 5.257, 6.017], [1.039, 8.742, 11.749], [3.793, 6.082, 8.153], [10.087, 8.247, 11.259], [9.236, 3.717, 9.843], [6.661, 0.888, 11.709], [3.939, 5.173, 5.04], [8.042, 10.459, 7.531], [7.034, 8.044, 7.408], [0.086, 0.824, 7.467], [4.993, 6.322, 7.11], [9.786, 8.22, 5.902], [7.77, 4.099, 6.524], [8.11, 8.694, 9.68], [9.235, 4.966, 8.743], [4.897, 0.376, 9.313], [6.305, 4.276, 5.866], [5.329, 0.082, 6.147], [9.077, 3.051, 11.33], [7.97, 1.132, 6.419], [10.423, 5.112, 7.651], [2.212, 8.105, 10.832], [8.622, 9.154, 18.684], [4.533, 1.97, 18.258], [5.827, 7.11, 23.928], [9.294, 5.282, 17.858], [7.354, 0.731, 19.797], [9.975, 3.512, 20.268], [4.903, 0.034, 20.333], [8.838, 7.827, 16.547], [8.59, 1.858, 22.166], [1.87, 8.855, 23.555], [4.456, 0.106, 22.455], [7.205, 2.867, 17.281], [9.703, 3.608, 22.455], [5.688, 5.481, 19.815], [5.868, 5.353, 21.972], [4.54, 3.705, 20.393], [5.13, 5.123, 17.921], [4.027, 9.073, 13.384], [8.269, 7.104, 23.981], [3.017, 0.106, 23.979], [3.34, 5.356, 22.167], [6.654, 0.602, 15.793], [0.576, 7.108, 23.927], [7.019, 3.701, 19.711], [5.827, 3.606, 23.93], [0.619, 8.854, 21.97], [3.017, 3.606, 23.982], [1.869, 5.356, 23.554], [8.268, 0.105, 23.979], [7.122, 8.855, 23.556], [9.036, 10.442, 16.205], [1.87, 1.854, 23.555], [9.949, 6.993, 20.378], [0.618, 5.356, 21.968], [9.683, 2.271, 17.444], [2.524, 8.578, 14.766], [4.335, 6.896, 20.281], [3.34, 1.857, 22.166], [8.592, 8.855, 22.166], [8.589, 5.357, 22.164], [7.394, 9.304, 16.784], [4.367, 3.259, 15.41], [0.581, 7.499, 17.861], [1.048, 9.577, 15.644], [8.268, 3.607, 23.982], [5.868, 1.848, 21.973], [0.531, 5.944, 16.46], [0.617, 1.847, 21.971], [8.378, 1.903, 15.971], [1.186, 0.082, 18.274], [7.12, 1.854, 23.557], [6.752, 9.38, 19.976], [5.361, 10.006, 14.567], [8.945, 7.083, 18.792], [5.739, 1.973, 19.897], [5.27, 3.347, 17.102], [4.454, 3.607, 22.459], [8.797, 3.538, 18.727], [3.017, 7.105, 23.98], [5.868, 8.854, 21.972], [2.088, 6.83, 15.535], [9.706, 0.107, 22.453], [7.12, 5.356, 23.557], [3.34, 8.856, 22.165], [0.577, 3.608, 23.924], [4.455, 7.108, 22.456], [5.827, 0.107, 23.928], [0.576, 0.106, 23.927], [1.463, 4.506, 17.229], [10.466, 9.4, 17.292], [7.117, 7.004, 19.618], [9.706, 7.106, 22.453], [1.16, 8.231, 13.248], [9.264, 6.29, 9.67], [1.015, 5.426, 12.903], [3.427, 9.147, 18.68], [10.382, 2.222, 11.83], [5.547, 4.732, 13.806], [6.494, 8.514, 15.126], [5.469, 8.134, 11.387], [8.962, 8.233, 13.908], [0.749, 1.264, 19.932], [1.725, 2.087, 16.34], [1.824, 5.261, 19.807], [3.872, 9.707, 15.88], [7.748, 3.666, 14.805], [5.975, 9.16, 18.184]]}, "structure_after_r2SCAN": {"cell_angstrom": [10.5, 10.5, 29.0], "elements": "O O O O Si O O Si O O O Si O O Si O O Si O O O O O O O O O O Si O Si O Si O O Si O Si O O O O Si O Si O O Si O O Si Si Si O O Si O O O O O Si Si O Si Si O Si Si Si O O O O O O O O O O O Hf Hf O Hf Hf O O O O O O O O O O O O O Hf O Hf O Hf O O O Hf O O O O Hf O O O O O Hf O Hf O Hf Hf Hf Hf Hf Hf Hf Hf O O O Hf Hf O O Hf O O O Hf O Hf O O Ag Ba O Ba O Ba Ba Ag Ba Ba O O O", "tags": "101111010100111100110011010010011000100010010101010101110000000101001001112111112221212111222121222222121211122211112212112111112122122222221112111111111111111", "positions_angstrom": [[1.192, 1.768, 9.764], [8.316, 8.392, 5.196], [1.989, 5.1, 11.105], [0.997, 10.381, 11.651], [1.148, 1.443, 11.364], [10.169, 5.547, 14.665], [6.318, 6.711, 5.018], [4.02, 2.266, 11.325], [1.421, 1.264, 5.271], [6.279, 0.332, 10.227], [6.534, 1.057, 5.696], [5.37, 5.598, 5.709], [3.977, 9.648, 9.806], [4.316, 3.817, 11.416], [8.821, 7.507, 10.629], [6.981, 10.382, 12.796], [9.181, 1.003, 5.338], [1.27, 0.757, 8.568], [7.824, 7.15, 11.808], [7.731, 2.225, 11.464], [0.269, 9.429, 5.472], [5.67, 9.144, 5.504], [10.18, 2.824, 14.66], [3.155, 7.601, 8.41], [2.613, 5.385, 7.312], [4.29, 6.198, 12.172], [7.86, 4.992, 7.874], [8.038, 2.604, 7.054], [3.555, 5.265, 11.099], [3.978, 0.631, 5.472], [2.709, 4.539, 5.928], [9.079, 4.288, 12.525], [2.67, 8.734, 9.421], [3.137, 3.019, 6.225], [5.168, 0.045, 7.77], [8.206, 8.943, 8.096], [1.425, 9.684, 9.007], [0.126, 0.5, 5.855], [1.202, 4.577, 5.336], [2.591, 0.856, 7.642], [2.577, 1.91, 11.969], [9.595, 8.329, 7.518], [6.825, 8.054, 5.779], [4.207, 5.515, 9.572], [2.78, 1.459, 6.14], [4.176, 1.743, 9.781], [8.992, 4.563, 5.534], [9.403, 4.163, 14.174], [10.44, 6.802, 5.544], [5.238, 1.653, 12.233], [10.389, 5.257, 6.017], [1.077, 8.761, 11.77], [3.793, 6.082, 8.153], [10.148, 8.18, 11.288], [9.251, 3.734, 9.84], [6.673, 1.002, 11.707], [3.939, 5.173, 5.04], [8.042, 10.459, 7.531], [7.034, 8.044, 7.408], [0.086, 0.824, 7.467], [4.993, 6.322, 7.11], [9.786, 8.22, 5.902], [7.77, 4.099, 6.524], [8.162, 8.719, 9.684], [9.235, 4.966, 8.743], [4.918, 0.373, 9.32], [6.305, 4.276, 5.866], [5.329, 0.082, 6.147], [9.096, 3.149, 11.364], [7.97, 1.132, 6.419], [10.423, 5.112, 7.651], [2.26, 8.127, 10.856], [9.014, 9.417, 18.689], [4.93, 2.298, 18.332], [6.311, 7.437, 23.99], [9.608, 5.574, 17.922], [7.801, 1.039, 19.805], [10.447, 3.827, 20.273], [5.362, 0.358, 20.389], [9.123, 8.032, 16.537], [9.073, 2.186, 22.227], [2.353, 9.183, 23.616], [4.94, 0.434, 22.517], [7.53, 3.084, 17.36], [10.187, 3.936, 22.516], [6.112, 5.786, 19.88], [6.352, 5.68, 22.034], [5.006, 4.026, 20.452], [5.514, 5.392, 17.996], [4.19, 9.33, 13.443], [8.753, 7.432, 24.042], [3.501, 0.433, 24.04], [3.824, 5.684, 22.228], [6.919, 0.817, 15.766], [1.06, 7.436, 23.988], [7.473, 4.014, 19.775], [6.311, 3.933, 23.991], [1.103, 9.182, 22.031], [3.501, 3.933, 24.044], [2.353, 5.683, 23.616], [8.752, 0.433, 24.04], [7.605, 9.182, 23.617], [9.306, 10.706, 16.304], [2.354, 2.181, 23.616], [10.423, 7.291, 20.418], [1.102, 5.684, 22.03], [10.04, 2.558, 17.425], [2.698, 8.83, 14.812], [4.778, 7.219, 20.33], [3.824, 2.185, 22.227], [9.075, 9.183, 22.227], [9.073, 5.684, 22.226], [7.717, 9.508, 16.818], [4.619, 3.444, 15.475], [0.882, 7.79, 17.848], [1.302, 9.931, 15.635], [8.752, 3.935, 24.044], [6.351, 2.175, 22.034], [0.731, 6.198, 16.502], [1.101, 2.175, 22.032], [8.675, 2.14, 16.034], [1.529, 0.373, 18.29], [7.604, 2.182, 23.618], [7.162, 9.694, 20.032], [5.583, 10.18, 14.692], [9.346, 7.371, 18.892], [6.195, 2.298, 19.954], [5.619, 3.64, 17.13], [4.938, 3.935, 22.52], [9.217, 3.799, 18.786], [3.501, 7.433, 24.041], [6.352, 9.181, 22.034], [2.241, 7.058, 15.478], [10.19, 0.434, 22.515], [7.604, 5.683, 23.618], [3.824, 9.184, 22.227], [1.061, 3.935, 23.986], [4.939, 7.435, 22.517], [6.311, 0.435, 23.99], [1.06, 0.434, 23.988], [1.722, 4.796, 17.241], [10.791, 9.705, 17.344], [7.539, 7.33, 19.731], [10.19, 7.434, 22.515], [1.274, 8.379, 13.293], [9.25, 6.305, 9.648], [1.258, 5.676, 13.016], [3.796, 9.479, 18.846], [10.328, 2.201, 11.817], [5.763, 4.521, 13.575], [6.73, 8.699, 15.191], [5.508, 8.239, 11.557], [9.072, 8.169, 13.964], [1.164, 1.585, 19.969], [2.058, 2.37, 16.39], [2.238, 5.589, 19.847], [4.105, 9.842, 15.978], [7.948, 3.905, 14.848], [6.346, 9.436, 18.251]]}, "run_times": ["melt and quench of 2 cells with the learned potential PET-MAD, 64 runs (159 atoms): 2,078 to 5,082 s each on 4 vCPUs (AMD EPYC, Intel Xeon).", "r²SCAN relaxation, 126 runs (159 atoms): 127 to 819 s each on 16 vCPUs (AMD EPYC, Intel Xeon).", "HSE06 single point, 4 runs (159 atoms): 568 to 1,014 s each on 16 vCPUs (AMD EPYC, Intel Xeon)."]}